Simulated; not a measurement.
{"series": "Dopants on 3.12% of the In sites of InAs (5.6×10²⁰ cm⁻³)", "what_changes": "the dopant", "about": "These values are gathered from the members' own records, and the series may have further members that aren't given here. A pair of members is compared in the methods that have both. The methods disagree on it if two put it in opposite orders, each by more than any stated margin, and it's otherwise too close to tell if one is within that margin. Signs are counted likewise. A percentage is null where the mean size is within the margin. Agreement between methods doesn't show that they're right.", "quantities": [{"quantity": "free electrons for each dopant, with holes negative", "methods_and_checks": ["Plane-wave PAW calculations in VASP 6.6.1 (our patched build) of ordered supercells with the undoped lattice, on r²SCAN's structures (with rVV10 in a layered host), with no spin–orbit coupling. Our own script unfolds their bands onto the host's."]}, {"quantity": "the change in the gap between the host's band edges, at the undoped lattice, in eV", "methods_and_checks": ["Plane-wave PAW calculations in VASP 6.6.1 (our patched build) of ordered supercells with the undoped lattice, on r²SCAN's structures (with rVV10 in a layered host), with no spin–orbit coupling. Our own script unfolds their bands onto the host's. None of these functionals has the carriers' dynamical screening, which narrows a real doped crystal's gap, and only the hybrid has part of their exchange. The gap's narrowing by carriers missed our check: for Si in β-Ga₂O₃ and Zn in GaAs, HSE06 gave only about 12% of that inferred from measurements, and the meta-GGAs about 5%. For 11 isovalent dopants in tetrahedral hosts and In₂O₃, HSE06's change of gap, with the lattice free, always had the measured sign, and a median error of 0.02 eV, or 18% (15 to 34% in the meta-GGAs). It missed our check on the differences between one host's dopants. The array's shape matters. For 147 dopants in two shapes of cell, scaled to one concentration, r²SCAN's change of gap differed by a median of 0.012 eV (28% of it), and for one in ten by over 0.04 eV, or more than its own size. The edges are the host's own, at Γ and at Γ, and each is the mean of any states that the dopant splits, at one k-point of the cell. Its own states, a split-off one or another valley may lie further into the gap."], "agreement": {"margin": 0.01, "all methods": {"on_each_pair's_order": {"agree": 156, "disagree": 0, "too_close_to_tell": 15}}, "TASK against r²SCAN": {"on_each_pair's_order": {"agree": 158, "disagree": 0, "too_close_to_tell": 13}, "mean_difference": -0.00711, "mean_absolute_difference_as_percent_of_the_mean_size": 13.3}, "LAK against r²SCAN": {"on_each_pair's_order": {"agree": 162, "disagree": 0, "too_close_to_tell": 9}, "mean_difference": -0.0162, "mean_absolute_difference_as_percent_of_the_mean_size": 18.2}, "HSE06 against r²SCAN": {"on_each_pair's_order": {"agree": 99, "disagree": 0, "too_close_to_tell": 6}, "mean_difference": -0.0129, "mean_absolute_difference_as_percent_of_the_mean_size": 18.0}}}, {"quantity": "the change in the gap once the lattice is free, in eV", "methods_and_checks": ["Plane-wave PAW calculations in VASP 6.6.1 (our patched build) of ordered supercells with the undoped lattice, on r²SCAN's structures (with rVV10 in a layered host), with no spin–orbit coupling. Our own script unfolds their bands onto the host's. None of these functionals has the carriers' dynamical screening, which narrows a real doped crystal's gap, and only the hybrid has part of their exchange. The gap's narrowing by carriers missed our check: for Si in β-Ga₂O₃ and Zn in GaAs, HSE06 gave only about 12% of that inferred from measurements, and the meta-GGAs about 5%. For 11 isovalent dopants in tetrahedral hosts and In₂O₃, HSE06's change of gap, with the lattice free, always had the measured sign, and a median error of 0.02 eV, or 18% (15 to 34% in the meta-GGAs). It missed our check on the differences between one host's dopants. The array's shape matters. For 147 dopants in two shapes of cell, scaled to one concentration, r²SCAN's change of gap differed by a median of 0.012 eV (28% of it), and for one in ten by over 0.04 eV, or more than its own size. The edges are the host's own, at Γ and at Γ, and each is the mean of any states that the dopant splits, at one k-point of the cell. Its own states, a split-off one or another valley may lie further into the gap. To that is added the undoped host's change of gap, in r²SCAN, under the strain that would free the doped cell."], "agreement": {"margin": 0.01, "all methods": {"on_each_pair's_order": {"agree": 141, "disagree": 0, "too_close_to_tell": 12}}, "TASK against r²SCAN": {"on_each_pair's_order": {"agree": 146, "disagree": 0, "too_close_to_tell": 7}, "mean_difference": -0.00756, "mean_absolute_difference_as_percent_of_the_mean_size": 14.4}, "LAK against r²SCAN": {"on_each_pair's_order": {"agree": 145, "disagree": 0, "too_close_to_tell": 8}, "mean_difference": -0.0162, "mean_absolute_difference_as_percent_of_the_mean_size": 19.1}, "HSE06 against r²SCAN": {"on_each_pair's_order": {"agree": 97, "disagree": 0, "too_close_to_tell": 8}, "mean_difference": -0.0129, "mean_absolute_difference_as_percent_of_the_mean_size": 18.0}}}, {"quantity": "the Fermi level's depth into the valence band, in eV", "methods_and_checks": ["Plane-wave PAW calculations in VASP 6.6.1 (our patched build) of ordered supercells with the undoped lattice, on r²SCAN's structures (with rVV10 in a layered host), with no spin–orbit coupling. Our own script unfolds their bands onto the host's. The rise of the absorption edge, or of the Fermi level over the valence edge, missed our check: for 10 donors in oxides and GaN, HSE06's was always above the measured one, by a median of 0.24 eV, or 82%, and the meta-GGAs' by 0.23 to 0.29 eV. It had the right order in 39 of the 41 pairs of one lab's samples that differ by over 0.05 eV. Between two shapes of cell, for 120 donors and acceptors in r²SCAN, the dopant's effect on the Fermi level differed by a median of 0.006 eV (2% of its depth), and for one in ten by over 0.04 eV (9%). Its effect on the mass differed by under 4% of the mass for nine in ten."], "agreement": {"margin": 0.03, "all methods": {"on_each_pair's_order": {"agree": 5, "disagree": 0, "too_close_to_tell": 16}}, "TASK against r²SCAN": {"on_each_pair's_order": {"agree": 5, "disagree": 0, "too_close_to_tell": 16}, "mean_difference": 0.00771, "mean_absolute_difference_as_percent_of_the_mean_size": 4.7}, "LAK against r²SCAN": {"on_each_pair's_order": {"agree": 6, "disagree": 0, "too_close_to_tell": 15}, "mean_difference": -0.00771, "mean_absolute_difference_as_percent_of_the_mean_size": 4.7}, "HSE06 against r²SCAN": {"on_each_pair's_order": {"agree": 0, "disagree": 0, "too_close_to_tell": 15}, "mean_difference": 0.0125, "mean_absolute_difference_as_percent_of_the_mean_size": 7.3}}}, {"quantity": "the holes' optical mass, in free electron masses", "methods_and_checks": ["Plane-wave PAW calculations in VASP 6.6.1 (our patched build) of ordered supercells with the undoped lattice, on r²SCAN's structures (with rVV10 in a layered host), with no spin–orbit coupling. Our own script unfolds their bands onto the host's. The masses missed our check against measured plasma energies: for 10 pairs of host and dopant, HSE06's median error was 32%, and the meta-GGAs' 19 to 34%. In HSE06, Mo in In₂O₃ got no mass, and counts as a miss. P in Ge was within 1%, Sn in In₂O₃ about 10% too light, C in GaAs 45% too heavy, and Nb in SrTiO₃ 65% too light. Two labs' masses for Al in ZnO themselves differ by a factor of 1.8. Between two shapes of cell, for 120 donors and acceptors in r²SCAN, the dopant's effect on the Fermi level differed by a median of 0.006 eV (2% of its depth), and for one in ten by over 0.04 eV (9%). Its effect on the mass differed by under 4% of the mass for nine in ten."], "agreement": {"margin": 0.04, "all methods": {"on_each_pair's_order": {"agree": 5, "disagree": 0, "too_close_to_tell": 16}}, "TASK against r²SCAN": {"on_each_pair's_order": {"agree": 5, "disagree": 0, "too_close_to_tell": 16}, "mean_difference": -0.013, "mean_absolute_difference_as_percent_of_the_mean_size": 2.7}, "LAK against r²SCAN": {"on_each_pair's_order": {"agree": 5, "disagree": 0, "too_close_to_tell": 16}, "mean_difference": 0.0181, "mean_absolute_difference_as_percent_of_the_mean_size": 3.7}, "HSE06 against r²SCAN": {"on_each_pair's_order": {"agree": 5, "disagree": 0, "too_close_to_tell": 10}, "mean_difference": -0.029, "mean_absolute_difference_as_percent_of_the_mean_size": 6.0}}}, {"quantity": "the holes' optical mass over that of the undoped host's rigid bands with as many, less one, in %", "methods_and_checks": ["Plane-wave PAW calculations in VASP 6.6.1 (our patched build) of ordered supercells with the undoped lattice, on r²SCAN's structures (with rVV10 in a layered host), with no spin–orbit coupling. Our own script unfolds their bands onto the host's. Between two shapes of cell, for 120 donors and acceptors in r²SCAN, the dopant's effect on the Fermi level differed by a median of 0.006 eV (2% of its depth), and for one in ten by over 0.04 eV (9%). Its effect on the mass differed by under 4% of the mass for nine in ten."], "agreement": {"margin": 8.0, "all methods": {"on_each_pair's_order": {"agree": 5, "disagree": 0, "too_close_to_tell": 16}}, "TASK against r²SCAN": {"on_each_pair's_order": {"agree": 5, "disagree": 0, "too_close_to_tell": 16}, "mean_difference": 0.0, "mean_absolute_difference_as_percent_of_the_mean_size": null}, "LAK against r²SCAN": {"on_each_pair's_order": {"agree": 5, "disagree": 0, "too_close_to_tell": 16}, "mean_difference": 0.143, "mean_absolute_difference_as_percent_of_the_mean_size": null}, "HSE06 against r²SCAN": {"on_each_pair's_order": {"agree": 5, "disagree": 0, "too_close_to_tell": 10}, "mean_difference": -1.5, "mean_absolute_difference_as_percent_of_the_mean_size": null}}}, {"quantity": "the rise of the vertical absorption edge with holes, at the undoped lattice, in eV", "methods_and_checks": ["Plane-wave PAW calculations in VASP 6.6.1 (our patched build) of ordered supercells with the undoped lattice, on r²SCAN's structures (with rVV10 in a layered host), with no spin–orbit coupling. Our own script unfolds their bands onto the host's. None of these functionals has the carriers' dynamical screening, which narrows a real doped crystal's gap, and only the hybrid has part of their exchange. The rise of the absorption edge, or of the Fermi level over the valence edge, missed our check: for 10 donors in oxides and GaN, HSE06's was always above the measured one, by a median of 0.24 eV, or 82%, and the meta-GGAs' by 0.23 to 0.29 eV. It had the right order in 39 of the 41 pairs of one lab's samples that differ by over 0.05 eV."], "agreement": {"margin": 0.03, "all methods": {"on_each_pair's_order": {"agree": 16, "disagree": 0, "too_close_to_tell": 5}}, "TASK against r²SCAN": {"on_each_pair's_order": {"agree": 17, "disagree": 0, "too_close_to_tell": 4}, "mean_difference": 0.00586, "mean_absolute_difference_as_percent_of_the_mean_size": 5.0}, "LAK against r²SCAN": {"on_each_pair's_order": {"agree": 17, "disagree": 0, "too_close_to_tell": 4}, "mean_difference": -0.0374, "mean_absolute_difference_as_percent_of_the_mean_size": 10.9}, "HSE06 against r²SCAN": {"on_each_pair's_order": {"agree": 11, "disagree": 0, "too_close_to_tell": 4}, "mean_difference": -0.004, "mean_absolute_difference_as_percent_of_the_mean_size": 1.2}}}, {"quantity": "the lattice's mean linear strain over the dopants' density, in Å³", "methods_and_checks": [{"for": ["Be", "B", "C", "Mg", "Al", "Ca", "Sc", "Ti", "Cr", "Mn", "Zn", "Ga", "Y", "Cd", "Hg", "Tl", "Pb"], "about": "r²SCAN in VASP 6.6.1 (our patched build): the stress of an ordered supercell, relaxed at the undoped lattice, over the host's stiffness. Against measured lattices, for 17 dopants in Si, Ge, diamond, GaAs, GaSb and two oxides, the median error in the strain over the dopants' density was 0.25 Å³, or 9%, with every sign right, which passed our check. In those oxides, Nb's in SrTiO₃ was 1% too large, and Sn's in In₂O₃ 37% too small. It has no layered host."}, {"for": ["Si", "Ge", "Sn"], "about": "r²SCAN in VASP 6.6.1 (our patched build): the stress of an ordered supercell, relaxed at the undoped lattice, over the host's stiffness. Against measured lattices, for 17 dopants in Si, Ge, diamond, GaAs, GaSb and two oxides, the median error in the strain over the dopants' density was 0.25 Å³, or 9%, with every sign right, which passed our check. In those oxides, Nb's in SrTiO₃ was 1% too large, and Sn's in In₂O₃ 37% too small. It has no layered host. "}, {"for": ["Hf"], "about": "r²SCAN in VASP 6.6.1 (our patched build): the stress of an ordered supercell, relaxed at the undoped lattice, over the host's stiffness. Against measured lattices, for 17 dopants in Si, Ge, diamond, GaAs, GaSb and two oxides, the median error in the strain over the dopants' density was 0.25 Å³, or 9%, with every sign right, which passed our check. In those oxides, Nb's in SrTiO₃ was 1% too large, and Sn's in In₂O₃ 37% too small. It has no layered host. "}]}, {"quantity": "the scattering potential for holes, in eV Å³", "methods_and_checks": ["Plane-wave PAW calculations in VASP 6.6.1 (our patched build) of ordered supercells with the undoped lattice, on r²SCAN's structures (with rVV10 in a layered host), with no spin–orbit coupling. Our own script unfolds their bands onto the host's. The array folds host states near the valence edge onto each other, and the dopant's self-consistent potential mixes them. The scattering potential is the root-mean-square matrix element between those that first become nearly level, about 0.24 eV from the edge and 0.52 Å⁻¹ apart, times the cell's volume. Where a second band is nearly level at the same wavevector, the mean includes the element with it too, which may be zero by symmetry. In the Born approximation the rate of scattering between them goes as its square. It isn't a mobility, and says nothing of scattering between other states. It's left out where the dopant mixes them strongly with further levels. It hasn't been checked against measurements."], "agreement": {"margin": 10.0, "all methods": {"on_each_pair's_order": {"agree": 16, "disagree": 0, "too_close_to_tell": 5}}, "TASK against r²SCAN": {"on_each_pair's_order": {"agree": 17, "disagree": 0, "too_close_to_tell": 4}, "mean_difference": 1.29, "mean_absolute_difference_as_percent_of_the_mean_size": 9.1}, "LAK against r²SCAN": {"on_each_pair's_order": {"agree": 17, "disagree": 0, "too_close_to_tell": 4}, "mean_difference": 2.71, "mean_absolute_difference_as_percent_of_the_mean_size": 6.2}, "HSE06 against r²SCAN": {"on_each_pair's_order": {"agree": 11, "disagree": 0, "too_close_to_tell": 4}, "mean_difference": 0.167, "mean_absolute_difference_as_percent_of_the_mean_size": 4.5}}}, {"quantity": "the gap between the cell's own filled and empty bands, at the undoped lattice, in eV"}, {"quantity": "the scattering potential for electrons, in eV Å³", "methods_and_checks": ["Plane-wave PAW calculations in VASP 6.6.1 (our patched build) of ordered supercells with the undoped lattice, on r²SCAN's structures (with rVV10 in a layered host), with no spin–orbit coupling. Our own script unfolds their bands onto the host's. The array folds host states near the conduction edge onto each other, and the dopant's self-consistent potential mixes them. The scattering potential is the root-mean-square matrix element between those that first become nearly level, about 1.27 eV from the edge and 0.90 Å⁻¹ apart, times the cell's volume. Where a second band is nearly level at the same wavevector, the mean includes the element with it too, which may be zero by symmetry. In the Born approximation the rate of scattering between them goes as its square. It isn't a mobility, and says nothing of scattering between other states. It's left out where the dopant mixes them strongly with further levels. It hasn't been checked against measurements."], "agreement": {"margin": 10.0, "all methods": {"on_each_pair's_order": {"agree": 44, "disagree": 2, "too_close_to_tell": 9}}, "LAK against r²SCAN": {"on_each_pair's_order": {"agree": 48, "disagree": 1, "too_close_to_tell": 6}, "mean_difference": 10.4, "mean_absolute_difference_as_percent_of_the_mean_size": 8.9}, "TASK against r²SCAN": {"on_each_pair's_order": {"agree": 36, "disagree": 0, "too_close_to_tell": 9}, "mean_difference": 17.9, "mean_absolute_difference_as_percent_of_the_mean_size": 14.9}, "HSE06 against r²SCAN": {"on_each_pair's_order": {"agree": 26, "disagree": 0, "too_close_to_tell": 2}, "mean_difference": 2.0, "mean_absolute_difference_as_percent_of_the_mean_size": 2.7}}}, {"quantity": "the Fermi level's depth into the conduction band, in eV", "methods_and_checks": ["Plane-wave PAW calculations in VASP 6.6.1 (our patched build) of ordered supercells with the undoped lattice, on r²SCAN's structures (with rVV10 in a layered host), with no spin–orbit coupling. Our own script unfolds their bands onto the host's. The rise of the absorption edge, or of the Fermi level over the valence edge, missed our check: for 10 donors in oxides and GaN, HSE06's was always above the measured one, by a median of 0.24 eV, or 82%, and the meta-GGAs' by 0.23 to 0.29 eV. It had the right order in 39 of the 41 pairs of one lab's samples that differ by over 0.05 eV. Between two shapes of cell, for 120 donors and acceptors in r²SCAN, the dopant's effect on the Fermi level differed by a median of 0.006 eV (2% of its depth), and for one in ten by over 0.04 eV (9%). Its effect on the mass differed by under 4% of the mass for nine in ten."], "agreement": {"margin": 0.03, "all methods": {"on_each_pair's_order": {"agree": 5, "disagree": 0, "too_close_to_tell": 1}}, "TASK against r²SCAN": {"on_each_pair's_order": {"agree": 5, "disagree": 0, "too_close_to_tell": 1}, "mean_difference": -0.183, "mean_absolute_difference_as_percent_of_the_mean_size": 15.9}, "LAK against r²SCAN": {"on_each_pair's_order": {"agree": 5, "disagree": 0, "too_close_to_tell": 1}, "mean_difference": -0.243, "mean_absolute_difference_as_percent_of_the_mean_size": 21.1}, "HSE06 against r²SCAN": {"on_each_pair's_order": {"agree": 0, "disagree": 0, "too_close_to_tell": 1}, "mean_difference": 0.061, "mean_absolute_difference_as_percent_of_the_mean_size": 4.7}}}, {"quantity": "the electrons' optical mass, in free electron masses", "methods_and_checks": ["Plane-wave PAW calculations in VASP 6.6.1 (our patched build) of ordered supercells with the undoped lattice, on r²SCAN's structures (with rVV10 in a layered host), with no spin–orbit coupling. Our own script unfolds their bands onto the host's. The masses missed our check against measured plasma energies: for 10 pairs of host and dopant, HSE06's median error was 32%, and the meta-GGAs' 19 to 34%. In HSE06, Mo in In₂O₃ got no mass, and counts as a miss. P in Ge was within 1%, Sn in In₂O₃ about 10% too light, C in GaAs 45% too heavy, and Nb in SrTiO₃ 65% too light. Two labs' masses for Al in ZnO themselves differ by a factor of 1.8. Between two shapes of cell, for 120 donors and acceptors in r²SCAN, the dopant's effect on the Fermi level differed by a median of 0.006 eV (2% of its depth), and for one in ten by over 0.04 eV (9%). Its effect on the mass differed by under 4% of the mass for nine in ten."], "agreement": {"margin": 0.02, "all methods": {"on_each_pair's_order": {"agree": 0, "disagree": 0, "too_close_to_tell": 1}}, "HSE06 against r²SCAN": {"on_each_pair's_order": {"agree": 0, "disagree": 0, "too_close_to_tell": 1}, "mean_difference": -0.01, "mean_absolute_difference_as_percent_of_the_mean_size": 4.1}, "TASK against r²SCAN": {"on_each_pair's_order": {"agree": 0, "disagree": 0, "too_close_to_tell": 1}, "mean_difference": 0.0295, "mean_absolute_difference_as_percent_of_the_mean_size": 12.0}, "LAK against r²SCAN": {"on_each_pair's_order": {"agree": 0, "disagree": 0, "too_close_to_tell": 1}, "mean_difference": 0.016, "mean_absolute_difference_as_percent_of_the_mean_size": 6.5}}}, {"quantity": "the electrons' optical mass over that of the undoped host's rigid bands with as many, less one, in %", "methods_and_checks": ["Plane-wave PAW calculations in VASP 6.6.1 (our patched build) of ordered supercells with the undoped lattice, on r²SCAN's structures (with rVV10 in a layered host), with no spin–orbit coupling. Our own script unfolds their bands onto the host's. Between two shapes of cell, for 120 donors and acceptors in r²SCAN, the dopant's effect on the Fermi level differed by a median of 0.006 eV (2% of its depth), and for one in ten by over 0.04 eV (9%). Its effect on the mass differed by under 4% of the mass for nine in ten."], "agreement": {"margin": 8.0, "all methods": {"on_each_pair's_order": {"agree": 0, "disagree": 0, "too_close_to_tell": 1}}, "HSE06 against r²SCAN": {"on_each_pair's_order": {"agree": 0, "disagree": 0, "too_close_to_tell": 1}, "mean_difference": -1.0, "mean_absolute_difference_as_percent_of_the_mean_size": null}, "TASK against r²SCAN": {"on_each_pair's_order": {"agree": 0, "disagree": 0, "too_close_to_tell": 1}, "mean_difference": 1.5, "mean_absolute_difference_as_percent_of_the_mean_size": null}, "LAK against r²SCAN": {"on_each_pair's_order": {"agree": 0, "disagree": 0, "too_close_to_tell": 1}, "mean_difference": 1.0, "mean_absolute_difference_as_percent_of_the_mean_size": null}}}, {"quantity": "the rise of the vertical absorption edge with electrons, at the undoped lattice, in eV", "methods_and_checks": ["Plane-wave PAW calculations in VASP 6.6.1 (our patched build) of ordered supercells with the undoped lattice, on r²SCAN's structures (with rVV10 in a layered host), with no spin–orbit coupling. Our own script unfolds their bands onto the host's. None of these functionals has the carriers' dynamical screening, which narrows a real doped crystal's gap, and only the hybrid has part of their exchange. The rise of the absorption edge, or of the Fermi level over the valence edge, missed our check: for 10 donors in oxides and GaN, HSE06's was always above the measured one, by a median of 0.24 eV, or 82%, and the meta-GGAs' by 0.23 to 0.29 eV. It had the right order in 39 of the 41 pairs of one lab's samples that differ by over 0.05 eV."], "agreement": {"margin": 0.03, "all methods": {"on_each_pair's_order": {"agree": 3, "disagree": 2, "too_close_to_tell": 1}}, "TASK against r²SCAN": {"on_each_pair's_order": {"agree": 3, "disagree": 2, "too_close_to_tell": 1}, "mean_difference": -0.198, "mean_absolute_difference_as_percent_of_the_mean_size": 15.5}, "LAK against r²SCAN": {"on_each_pair's_order": {"agree": 3, "disagree": 2, "too_close_to_tell": 1}, "mean_difference": -0.267, "mean_absolute_difference_as_percent_of_the_mean_size": 20.9}, "HSE06 against r²SCAN": {"on_each_pair's_order": {"agree": 0, "disagree": 0, "too_close_to_tell": 1}, "mean_difference": 0.0435, "mean_absolute_difference_as_percent_of_the_mean_size": 3.3}}}]}